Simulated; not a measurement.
{"formula": "K2BaMnBr6", "space_group": "P2_1/c", "property": "relaxed structure and formation energy", "method": {"name": "r²SCAN+U+rVV10 (U = 1.7 eV on Mn)", "program": "dft", "known_error": "On oxides and halides with a U in our tests, it missed measured formation enthalpies by 0.03 eV per atom and volumes by 2% on average. Its competing phases and elements may have used any of our builds. Put on one zero, their energies agreed within 0.13 meV per atom in nine of ten, but about one magnetic run in fifty ended in another state."}, "notes": ["A learned potential took the relaxation's first steps, and DFT finished it. No distortion of lower symmetry was looked for, except any that an order of spins or orbitals brings, so the crystal may be unstable against one.", "The hull is built from a list of measured and predicted phases of these elements, in the same method. Most of those were relaxed by a learned potential and then loosely by DFT, which in a few left the potential's cell as it was.", "The energies of the metals with a U, and of O₂, F₂ and Cl₂, each have a shift that is fitted to measured formation enthalpies.", "A label such as Br1 counts that element's sites, in the structure's order.", "The formation energy is relative to bcc K, bcc Ba, Mn's fitted energy and solid Br₂.", "Our list of phases has no other structure of this formula, so none was compared.", "In our tests on five chlorides and bromides, the gap in r²SCAN with a U was up to 1.5 eV too narrow.", "r²SCAN+U+rVV10 can choose the wrong magnetic order, or give one to a crystal that really has none."], "caution": "Some of these results are doubtful; see the notes after them.", "values": {"formation_energy_eV_per_atom": -1.891, "energy_above_hull_meV_per_atom": 58, "band_gap_eV": 4.31, "gap_is_direct": false, "least_direct_gap_eV": 4.47, "density_g_per_cm3": 3.7, "volume_Å3_per_atom": 33.61, "magnetic_order": "ferromagnetic", "kind_of_order_is_decided_in_this_method": false, "net_moment_μB_per_formula_unit": 5.0, "dimensions_of_bonding": 3, "is_polar": false, "nearest_neighbours_Å": {"Mn–Br": 2.69, "Ba–Br": 3.17, "K–Br": 3.25}, "neighbours": {"K": "8 Br at 3.25 to 4.04 Å [1 more Br at 4.56 Å]", "Ba": "6 Br (4 at 3.17 and 2 at 3.18 Å) [BaBr₆ octahedron]", "Mn": "6 Br (2 at 2.69, 2 at 2.71 and 2 at 2.72 Å) [MnBr₆ octahedron]", "Br1": "1 Mn at 2.71 Å, 1 Ba at 3.17 Å and 2 K at 3.25 and 3.26 Å", "Br2": "1 Mn at 2.69 Å, 1 Ba at 3.17 Å and 3 K (1 at 3.25, 1 at 3.44 and 1 at 4.04 Å)", "Br3": "1 Mn at 2.72 Å, 1 Ba at 3.18 Å and 3 K (1 at 3.28, 1 at 3.48 and 1 at 3.80 Å)"}, "lowest_mixture_of_other_formulas": [{"formula": "K4MnBr6", "space_group": "R-3c", "share_of_atoms": 0.367, "formation_energy_eV_per_atom": -1.795, "structure_is_from": "the Materials Project"}, {"formula": "KMnBr3", "space_group": "Pnma", "share_of_atoms": 0.333, "formation_energy_eV_per_atom": -1.572, "structure_is_from": "the Materials Project"}, {"formula": "BaBr2", "space_group": "Pnma", "share_of_atoms": 0.3, "formation_energy_eV_per_atom": -2.556, "structure_is_from": "the Materials Project"}], "energy_above_that_mixture_meV_per_atom": 58}, "structure": {"cell": {"a": 7.49, "b": 8.124, "c": 13.195, "beta": 123.15}, "sites": [["K", "4e", 0.2918, 0.0908, 0.7568], ["Ba", "2a", 0, 0, 0], ["Mn", "2d", 0.5, 0, 0.5], ["Br", "4e", 0.1481, 0.0385, 0.2744], ["Br", "4e", 0.265, 0.669, 0.0618], ["Br", "4e", 0.4072, 0.2105, 0.0656]], "relaxed_in": "r²SCAN+U+rVV10 (U = 1.7 eV on Mn)", "before_relaxation": {"source": "a calculated one from the Alexandria database", "space_group": "P2_1/c", "cell": {"a": 7.775, "b": 8.16, "c": 13.506, "beta": 123.34}, "sites": [["K", "4e", 0.2856, 0.0783, 0.7577], ["Ba", "2a", 0, 0, 0], ["Mn", "2d", 0.5, 0, 0.5], ["Br", "4e", 0.1576, 0.0358, 0.2751], ["Br", "4e", 0.2788, 0.6757, 0.06], ["Br", "4e", 0.3935, 0.2174, 0.0629]]}}, "notes_on_the_results": {"notes": ["Another state ties with parallel spins, which are shown by convention.", "Through its 6 Br, Ba shares corners with 6 Mn. Through its 6 Br, Mn shares corners with 6 Ba. That count leaves out K.", "The magnetic order is undecided, since the lowest states are too close to rank with confidence. The spins lie 7.5 Å or more apart and hardly couple, so they would be paramagnetic at all but the lowest temperatures.", "The gap depends on the order: in r²SCAN+U+rVV10 and on the same k-points, another state, with opposed spins and no net moment, has a gap that is 0.19 eV wider.", "Occupations of the d shells' natural orbitals, out of 1 for each spin, with U = 1.7 eV on Mn: Mn, majority 1.00 × 5 and minority 0.10, 0.09, 0.02 × 3.", "The band gap is indirect, from the zone-boundary point k = (0.5, 0, 0) to Γ. Both edges of the gap belong to the majority spin. The least direct gap within one spin lies at Γ. Here k is in the reciprocal axes of the conventional cell."]}, "run_times": {"relaxation_and_ground_state": ["The learned potential PET-OMat, first guess at the structure, which DFT may not use (20 atoms): 9 s on 4 vCPUs (Intel Xeon).", "r²SCAN+U+rVV10 single point, 12 runs (spin-polarised): from 8 s (20 atoms, 18 k-points, light settings) to 53 s (20 atoms, 64 k-points) on 16 vCPUs (Intel Xeon), summing to 4.0 min.", "r²SCAN+U+rVV10 relaxation (20 atoms, 18 k-points, spin-polarised, 5 steps): 23 s on 16 vCPUs (Intel Xeon).", "r²SCAN+U+rVV10 single point with band energies, 2 runs (20 atoms, 64 k-points, spin-polarised): 23 s (bands at 56 k-points) and 90 s (bands at 68 k-points) on 16 vCPUs.", "Together these used 1.7 vCPU-hours."]}}